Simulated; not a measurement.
{"formula": "Ca4NiAu", "space_group": "C2/c", "property": "magnetic moments under pressure", "method": {"name": "r²SCAN, from cells of slightly less and more volume with the shape and atoms relaxed, at 0 K", "program": "dft", "known_error": "In our tests of r²SCAN on three strongly magnetic metals, the net moment's fall with pressure was within 12% of the measured one in two of them, but three times too small in YFe₂, and in 29 crystals whose d ln m/d ln V was 1 or more, another meta-GGA found no magnetic order in half, and typically differed by a factor of two in the rest."}, "notes": ["The values leave out spin–orbit coupling."], "caution": "Some of these results are doubtful; see the notes after them.", "structure": {"cell": {"a": 9.285, "b": 13.572, "c": 6.525, "beta": 123.82}, "sites": [["Ca", "8f", 0.1236, 0.1775, 0.0949], ["Ca", "8f", 0.2049, 0.4417, 0.2728], ["Ni", "4e", 0, 0.0024, 0.25], ["Au", "4e", 0, 0.6347, 0.25]], "relaxed_in": "r²SCAN", "starting_structure": "a calculated one from the Alexandria database"}, "values": {"log_moment_slope_with_log_volume": null, "hydrostatic_bulk_modulus_GPa": null}, "ground_state": {"method": "r²SCAN", "program": "dft", "energy_above_hull_meV_per_atom": 64, "magnetic_order": "antiferromagnetic", "kind_of_order_is_decided_in_this_method": false}, "notes_on_the_results": {"notes": ["Under pressure the cell has a strain that costs next to nothing, so no slope is given.", "Its elastic constants didn't settle whether the structure is mechanically stable, and these results are for it with its symmetry kept.", "The remaining notes are on the crystal's structure and ground state.", "The magnetic order is undecided, since the lowest states are too close to rank with confidence. DFT often gives a metal weak moments that the real one lacks, so this one's may not be real."]}, "run_times": {"this_property": ["r²SCAN relaxation in a fixed cell, 14 runs (24 atoms, 140 k-points, spin-polarised): from 12 min (10 steps) to 49 min (13 steps) on 16 vCPUs (Intel Xeon), summing to 5.2 h."]}}